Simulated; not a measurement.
{"formula": "Fr2ZnTiS4", "space_group": "Fddd", "property": "relaxed structure and formation energy", "method": {"name": "r²SCAN+rVV10", "program": "dft", "known_error": "On compounds with a large volume per atom in our tests, it missed measured formation enthalpies by 0.06 eV per atom and volumes by 1.7% on average."}, "notes": ["A learned potential took the relaxation's first steps, and DFT finished it. No distortion of lower symmetry was looked for, except any that an order of spins or orbitals brings, so the crystal may be unstable against one.", "The values with spin–orbit coupling rest on a further run, with no atom moved. All the others leave it out.", "The hull is built from a list of measured and predicted phases of these elements, in the same method. Most of those were relaxed by a learned potential and then loosely by DFT, which in a few left the potential's cell as it was.", "Our list of phases has no other structure of this formula, so none was compared.", "Nearly all the compounds of Fr from which the hull is built are copies of like elements' compounds, so a missing competing phase is likelier than usual.", "Francium has no stable isotope, so this crystal is radioactive.", "The gap in r²SCAN+rVV10 is typically 20 to 30% too narrow, by our tests."], "structure": {"origin_choice": 2, "cell": {"a": 5.733, "b": 14.055, "c": 25.075}, "sites": [["Fr", "16g", 0.125, 0.125, 0.4482], ["Zn", "8a", 0.125, 0.125, 0.125], ["Ti", "8b", 0.125, 0.125, 0.625], ["S", "32h", 0.1148, 0.284, 0.9255]], "relaxed_in": "r²SCAN+rVV10", "before_relaxation": {"source": "a guess, made by putting other elements into another crystal's structure, with its cell estimated from like compounds, by learned potentials and a fit to DFT's volumes", "space_group": "Fddd", "origin_choice": 2, "cell": {"a": 5.779, "b": 14.291, "c": 25.241}, "sites": [["Fr", "16g", 0.125, 0.125, 0.4483], ["Zn", "8a", 0.125, 0.125, 0.125], ["Ti", "8b", 0.125, 0.125, 0.625], ["S", "32h", 0.1137, 0.2835, 0.9257]]}}, "values": {"formation_energy_eV_per_atom": -1.459, "energy_above_hull_meV_per_atom": 0, "band_gap_eV": 2.68, "gap_is_direct": true, "least_direct_gap_eV": 2.68, "density_g_per_cm3": 4.52, "volume_Å3_per_atom": 31.57, "magnetic_order": "none", "formation_energy_with_spin_orbit_eV_per_atom": -1.46, "band_gap_with_spin_orbit_eV": 2.68, "least_direct_gap_with_spin_orbit_eV": 2.68, "dimensions_of_bonding": 3, "is_polar": false, "nearest_neighbours_Å": {"Ti–S": 2.26, "Zn–S": 2.34, "Fr–S": 3.63}, "neighbours": {"Fr": "8 S at 3.63 to 3.82 Å", "Zn": "4 S at 2.34 Å and 2 Ti at 2.87 Å [ZnS₄ tetrahedron, angles 101 to 114°]", "Ti": "4 S at 2.26 Å and 2 Zn at 2.87 Å [TiS₄ tetrahedron, angles 105 to 112°]", "S": "1 Ti at 2.26 Å, 1 Zn at 2.34 Å (Ti–S–Zn 77°) and 4 Fr at 3.63 to 3.82 Å"}, "lowest_mixture_of_other_formulas": [{"formula": "Fr2TiS3", "space_group": "Cmcm", "share_of_atoms": 0.75, "formation_energy_eV_per_atom": -1.61, "structure_is_by_analogy": true}, {"formula": "ZnS", "space_group": "F-43m", "share_of_atoms": 0.25, "formation_energy_eV_per_atom": -0.973, "structure_is_from": "the Materials Project"}], "energy_above_that_mixture_meV_per_atom": -8}, "notes_on_the_results": {"notes": ["Through its 4 S, Zn shares edges with 2 Ti. Through its 4 S, Ti shares edges with 2 Zn. That count leaves out Fr.", "The formation energy is relative to bcc Fr (a calculated form, as the solid has never been made), hcp Zn, ω-Ti (lower in r²SCAN+rVV10 than its usual form) and orthorhombic S₈.", "The relaxed crystal is itself among the listed phases, one built by analogy with a form of Cs₂ZnTiS₄.", "No moments survive from a start with parallel spins.", "The band gap is direct, at Γ."]}, "run_times": {"relaxation_and_ground_state": ["The learned potential PET-MAD, first guess at the structure, which DFT may not use (16 atoms): 12 s on 4 vCPUs (AMD EPYC).", "r²SCAN+rVV10 single point, 2 runs (16 atoms): 87 s (15 k-points) and 2.6 min (20 k-points, spin-polarised) on 4 vCPUs (Intel Xeon).", "r²SCAN+rVV10 single point (16 atoms, 80 k-points): 19 s on 16 vCPUs (Intel Xeon).", "r²SCAN+rVV10 relaxation (16 atoms, 20 k-points, 6 steps): 89 s on 16 vCPUs (Intel Xeon).", "r²SCAN+rVV10 single point with band energies, 2 runs (16 atoms, 20 k-points): 20 s (bands at 45 k-points) and 30 s (bands at 26 k-points) on 16 vCPUs.", "r²SCAN+rVV10+SOC single point with band energies (16 atoms, 15 k-points, bands at 9 k-points): 88 s on 16 vCPUs (Intel Xeon).", "Together these used 83 vCPU-minutes."]}}